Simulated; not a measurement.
{"material": "amorphous SiO₂/largely crystalline HfO₂ with an oxide layer of 50% La and 50% Zr", "family": "dipole layers between amorphous silica and largely crystalline hafnia", "design": {"dopant": "Zr", "codopant": "La", "share": 50}, "added_cations_1e14_per_cm2": {"La": 3.63, "Zr": 3.63}, "method": "Learned potentials made this structure. NEP89 quenched the two films, and PET-MAD relaxed them, and then, with every mass set to 25 u, melted the middle of the stack at 5000 K, held it at 3200 K for 4.5 ps, cooled it to 1400 K in 9 ps and then to 100 K, and relaxed it. r²SCAN at 500 eV (PAW, Γ point, dipole correction) then relaxed it for up to 12 steps, towards 0.12 eV/Å. Atoms tagged 0 stayed where the potentials put them, and those tagged 2 moved as one body. The undoped stacks' and crystalline oxides' values were calculated beforehand in the DFT code, with the same PAW files. A threshold shift is the vacuum step of a blank, which is the same stack with a layer of HfO₂, less this stack's.", "check_against_measurements": "This method missed its check: for six elements, differences between mean shifts were 0.32 V off, where 0.25 was allowed and predicting no change gives 0.44. That supports a large change's direction, and not its size. The other quantities are unchecked. No measured shift was compared for Zr.", "limits": "There is no silicon channel, gate metal or fixed charge, and the layer was put at the interface by hand. The potentials have no explicit long-range electrostatics. PET-MAD's energies favour large dipoles more than r²SCAN's do, so it probably exaggerates differences between layers. The slab's free faces can set its gap. The melt's height is fixed by an assumed volume for each oxide, which the added thickness mostly repeats.", "note": "This is one small glass. Its step scatters from glass to glass by 0.6 to 1.2 V, depending on the layer, so only the mean of many is a prediction. A state's shares are as the DFT code divides it among the atoms, and another division would give other shares.", "zero_of_the_shifts": "The blank only adds HfO₂ to HfO₂, which should shift nothing, yet its vacuum step lies 0.26 ± 0.05 V from that of the stack with no layer, for an unknown cause. So the zero of these shifts is unsure by about that much, and those from the blank were mostly more negative than the measured ones.", "threshold_shift_of_all_cells_V": {"mean": -0.437, "standard_error": 0.067, "cells": 128, "mean_from_the_stack_with_no_layer": -0.173}, "r2SCAN": {"vacuum_step_hafnia_less_silica_eV": -0.933, "slab_gap_eV": 4.126, "highest_filled_state_shares": {"Si": 0.0, "O": 0.95, "Hf": 0.05, "Zr": 0.0, "La": 0.0}, "lowest_empty_state_shares": {"Si": 0.01, "O": 0.35, "Hf": 0.07, "Zr": 0.4, "La": 0.17}, "threshold_shift_V": -0.908, "largest_force_left_eV_per_angstrom": 0.099, "dopants": {"La": {"effective_coordination_number": 5.65, "oxygen_bond_angstrom": 2.443, "share_of_its_oxygens_on_Si": 0.48, "share_of_its_oxygens_on_Hf": 0.36}, "Zr": {"effective_coordination_number": 5.61, "oxygen_bond_angstrom": 2.097, "share_of_its_oxygens_on_Si": 0.26, "share_of_its_oxygens_on_Hf": 0.47}}, "Si_O_Si_bridges": 44, "oxygens_on_one_Si": 8, "O_O_bonds": 0}, "structure_from_the_learned_potentials": {"cell_angstrom": [10.5, 10.5, 29.0], "elements": "Si O O O O Si Si O O O Si O Si O O Si Si O Si Si O O O O O O O Si O O Si O O O O O O O Si O Si Si O O Si O Si O O O O Si O O O O Si O O O Si O O Si O O Si O O Si Si Si O O O O Hf O O Hf Hf O O O O O Hf O O O O O Hf O O O Hf O O O O O O Hf O O Hf Hf Hf O O O O O Hf O O Hf Hf Hf O O Hf O O Hf O O O O Hf Hf O O Hf O Hf O Hf Hf O Hf Hf O Zr O Zr O O Zr O O Zr O La O O O La O La La O O O O", "tags": "1111101001001000110101010100110100111100100110101001001000011110010110111121112112111211121211222122111121221212211111122222212121221122221222221111111111111111111111", "positions_angstrom": [[3.33, 3.603, 13.954], [4.773, 7.98, 11.865], [1.292, 10.472, 9.615], [3.902, 6.69, 15.494], [7.038, 3.718, 10.018], [1.683, 9.349, 5.737], [9.467, 6.099, 9.412], [3.358, 4.165, 8.332], [4.925, 0.256, 5.494], [9.147, 6.581, 10.935], [9.61, 0.079, 5.921], [5.833, 0.377, 7.961], [4.099, 1.5, 11.028], [0.012, 7.313, 8.613], [5.95, 8.423, 5.165], [5.747, 9.278, 8.231], [8.503, 3.13, 9.557], [5.042, 2.741, 11.578], [7.364, 8.308, 6.009], [8.589, 3.805, 13.539], [2.105, 6.207, 7.58], [0.61, 6.035, 12.481], [8.967, 1.576, 5.743], [9.788, 3.014, 12.792], [4.511, 8.769, 7.286], [5.601, 8.828, 9.72], [7.072, 8.589, 7.592], [4.584, 9.181, 5.691], [8.235, 0.888, 12.966], [2.621, 1.242, 11.601], [1.116, 0.447, 8.042], [7.212, 3.684, 12.6], [8.209, 4.13, 6.433], [3.106, 8.949, 5.014], [9.259, 0.402, 18.152], [5.521, 5.413, 11.332], [3.507, 1.988, 14.21], [4.987, 0.19, 11.418], [8.014, 2.541, 6.665], [8.266, 6.064, 8.333], [9.567, 6.549, 12.534], [0.682, 6.831, 7.208], [0.907, 7.991, 6.13], [0.143, 0.559, 11.974], [5.69, 9.227, 11.268], [1.533, 2.036, 8.027], [9.416, 1.575, 12.088], [8.243, 2.182, 8.237], [1.718, 5.128, 10.213], [2.145, 10.183, 7.048], [6.48, 2.259, 6.257], [1.518, 0.063, 11.258], [10.131, 0.107, 7.478], [10.202, 5.732, 6.552], [5.221, 8.205, 17.851], [7.892, 6.78, 5.84], [8.597, 5.654, 6.784], [3.987, 2.076, 7.067], [8.492, 9.428, 5.601], [9.203, 7.866, 13.378], [6.167, 3.931, 11.363], [3.815, 6.451, 9.638], [8.978, 2.0, 10.595], [5.31, 1.259, 6.698], [0.48, 10.253, 5.043], [3.808, 1.857, 9.502], [3.064, 2.584, 8.265], [9.592, 4.399, 9.514], [3.1, 6.3, 12.17], [2.675, 5.5, 8.9], [4.372, 6.544, 11.17], [1.871, 5.262, 11.856], [2.509, 4.096, 15.302], [3.594, 0.161, 20.285], [1.932, 9.317, 22.173], [9.371, 8.047, 18.018], [5.592, 6.68, 16.528], [7.108, 5.361, 16.584], [8.93, 9.317, 22.171], [3.598, 9.494, 18.54], [1.971, 6.898, 19.851], [3.682, 8.991, 23.985], [5.974, 10.106, 14.305], [5.191, 0.299, 18.27], [0.184, 0.178, 20.337], [1.927, 1.344, 21.971], [0.022, 4.193, 18.507], [0.395, 5.422, 20.132], [2.441, 5.735, 18.157], [5.431, 4.065, 22.171], [6.705, 1.263, 16.28], [8.932, 4.069, 22.175], [5.537, 7.022, 19.916], [1.889, 0.344, 18.292], [3.68, 1.298, 23.926], [0.18, 6.55, 23.936], [3.682, 10.43, 22.455], [7.221, 7.999, 19.899], [7.181, 6.549, 23.931], [1.932, 4.068, 22.17], [0.194, 8.019, 20.2], [5.296, 5.658, 18.367], [3.633, 5.472, 20.398], [5.508, 1.534, 19.824], [0.184, 3.739, 23.984], [7.18, 0.323, 20.35], [5.431, 7.844, 23.561], [0.18, 10.432, 22.456], [7.108, 4.309, 18.503], [7.18, 3.739, 23.986], [3.673, 2.678, 20.192], [0.18, 8.992, 23.984], [8.929, 1.345, 21.974], [7.056, 5.442, 20.272], [3.724, 4.19, 18.872], [3.737, 8.02, 20.008], [0.216, 5.113, 16.671], [8.821, 1.513, 19.82], [8.907, 6.998, 19.848], [8.93, 7.845, 23.562], [8.932, 6.596, 21.977], [3.682, 6.548, 23.933], [5.43, 2.593, 23.561], [5.428, 1.344, 21.975], [0.18, 1.298, 23.928], [1.89, 1.633, 19.902], [7.179, 8.99, 23.986], [1.864, 8.308, 18.259], [5.429, 6.592, 21.978], [1.249, 7.353, 15.13], [8.931, 2.593, 23.56], [1.93, 7.846, 23.565], [7.198, 2.775, 19.91], [8.876, 5.495, 18.506], [0.181, 5.184, 22.462], [5.432, 9.315, 22.169], [3.682, 5.182, 22.46], [7.182, 1.298, 23.932], [0.191, 9.432, 18.699], [7.182, 5.181, 22.459], [1.93, 6.596, 21.98], [1.931, 2.594, 23.557], [7.182, 10.432, 22.458], [3.681, 3.74, 23.985], [2.04, 5.883, 16.147], [2.337, 3.94, 12.653], [8.875, 1.433, 16.33], [1.998, 9.241, 12.03], [8.215, 3.096, 14.921], [5.864, 9.916, 16.396], [2.003, 3.139, 18.263], [7.125, 9.104, 11.877], [7.866, 9.496, 13.754], [3.816, 9.899, 16.223], [5.994, 2.088, 14.188], [8.7, 10.1, 15.468], [5.333, 3.124, 18.265], [6.832, 8.029, 15.706], [2.91, 8.391, 13.915], [8.827, 3.002, 17.985], [9.061, 6.757, 16.111], [2.35, 1.669, 16.262], [4.823, 4.154, 13.958], [0.09, 2.676, 19.929], [8.88, 5.406, 13.537], [0.25, 1.667, 15.852]]}, "structure_after_r2SCAN": {"cell_angstrom": [10.5, 10.5, 29.0], "elements": "Si O O O O Si Si O O O Si O Si O O Si Si O Si Si O O O O O O O Si O O Si O O O O O O O Si O Si Si O O Si O Si O O O O Si O O O O Si O O O Si O O Si O O Si O O Si Si Si O O O O Hf O O Hf Hf O O O O O Hf O O O O O Hf O O O Hf O O O O O O Hf O O Hf Hf Hf O O O O O Hf O O Hf Hf Hf O O Hf O O Hf O O O O Hf Hf O O Hf O Hf O Hf Hf O Hf Hf O Zr O Zr O O Zr O O Zr O La O O O La O La La O O O O", "tags": "1111101001001000110101010100110100111100100110101001001000011110010110111121112112111211121211222122111121221212211111122222212121221122221222221111111111111111111111", "positions_angstrom": [[3.286, 3.711, 13.864], [4.754, 8.028, 11.87], [1.28, 10.463, 9.593], [3.689, 6.717, 15.268], [6.956, 3.767, 9.918], [1.683, 9.349, 5.737], [9.467, 6.099, 9.4], [3.358, 4.165, 8.332], [4.925, 0.256, 5.494], [9.106, 6.635, 10.887], [9.61, 0.079, 5.921], [5.833, 0.377, 7.961], [4.044, 1.552, 11.016], [0.012, 7.313, 8.613], [5.95, 8.423, 5.165], [5.747, 9.278, 8.231], [8.437, 3.136, 9.56], [4.97, 2.824, 11.526], [7.364, 8.308, 6.009], [8.529, 3.862, 13.436], [2.105, 6.207, 7.58], [0.556, 6.057, 12.44], [8.967, 1.576, 5.743], [9.746, 3.059, 12.736], [4.511, 8.769, 7.286], [5.519, 8.839, 9.708], [7.072, 8.589, 7.592], [4.584, 9.181, 5.691], [8.262, 0.88, 13.067], [2.554, 1.316, 11.561], [1.116, 0.447, 8.042], [7.169, 3.723, 12.489], [8.209, 4.13, 6.433], [3.106, 8.949, 5.014], [9.174, 0.473, 17.894], [5.494, 5.484, 11.311], [3.471, 2.09, 14.057], [4.93, 0.246, 11.397], [8.014, 2.541, 6.665], [8.266, 6.064, 8.333], [9.528, 6.599, 12.469], [0.682, 6.831, 7.208], [0.907, 7.991, 6.13], [0.1, 0.613, 11.901], [5.62, 9.284, 11.24], [1.533, 2.036, 8.027], [9.36, 1.591, 12.098], [8.243, 2.182, 8.237], [1.658, 5.171, 10.162], [2.145, 10.183, 7.048], [6.48, 2.259, 6.257], [1.482, 0.108, 11.224], [10.131, 0.107, 7.478], [10.202, 5.732, 6.552], [5.2, 8.225, 17.464], [7.892, 6.78, 5.84], [8.597, 5.654, 6.784], [3.987, 2.076, 7.067], [8.492, 9.428, 5.601], [9.144, 7.913, 13.309], [6.112, 3.994, 11.274], [3.8, 6.472, 9.62], [8.789, 1.999, 10.642], [5.31, 1.259, 6.698], [0.48, 10.253, 5.043], [3.807, 1.836, 9.475], [3.064, 2.584, 8.265], [9.548, 4.389, 9.548], [3.039, 6.377, 12.112], [2.675, 5.5, 8.9], [4.333, 6.607, 11.157], [1.831, 5.334, 11.794], [2.38, 4.14, 15.159], [3.471, 0.251, 19.936], [1.811, 9.421, 21.848], [9.263, 8.11, 17.74], [5.461, 6.67, 16.148], [6.995, 5.392, 16.296], [8.81, 9.421, 21.846], [3.494, 9.554, 18.179], [1.85, 6.987, 19.559], [3.561, 9.095, 23.66], [5.806, 10.177, 14.12], [5.132, 0.293, 17.987], [0.096, 0.273, 20.023], [1.807, 1.448, 21.646], [-0.066, 4.295, 18.246], [0.223, 5.539, 19.872], [2.126, 5.7, 17.936], [5.31, 4.17, 21.846], [6.57, 1.393, 16.108], [8.811, 4.173, 21.85], [5.422, 7.068, 19.566], [1.773, 0.377, 17.969], [3.56, 1.402, 23.601], [0.059, 6.654, 23.611], [3.562, 10.534, 22.13], [7.1, 8.055, 19.586], [7.061, 6.653, 23.606], [1.812, 4.173, 21.845], [0.084, 8.122, 19.914], [5.121, 5.694, 18.006], [3.518, 5.552, 20.063], [5.395, 1.597, 19.502], [0.063, 3.843, 23.66], [7.072, 0.416, 20.029], [5.31, 7.949, 23.236], [0.059, 10.536, 22.131], [6.981, 4.367, 18.185], [7.059, 3.843, 23.662], [3.542, 2.767, 19.894], [0.06, 9.097, 23.66], [8.808, 1.449, 21.65], [6.904, 5.508, 19.931], [3.579, 4.227, 18.56], [3.641, 8.088, 19.632], [0.039, 5.099, 16.329], [8.718, 1.611, 19.525], [8.8, 7.072, 19.541], [8.81, 7.949, 23.237], [8.812, 6.7, 21.652], [3.562, 6.653, 23.608], [5.31, 2.698, 23.236], [5.308, 1.448, 21.65], [0.06, 1.403, 23.603], [1.773, 1.689, 19.58], [7.058, 9.094, 23.661], [1.746, 8.336, 17.934], [5.308, 6.696, 21.653], [1.072, 7.494, 15.01], [8.81, 2.698, 23.236], [1.809, 7.95, 23.24], [7.091, 2.853, 19.583], [8.762, 5.55, 18.209], [0.061, 5.288, 22.137], [5.311, 9.42, 21.844], [3.561, 5.287, 22.135], [7.061, 1.402, 23.607], [0.088, 9.492, 18.402], [7.061, 5.285, 22.134], [1.809, 6.7, 21.655], [1.81, 2.698, 23.232], [7.062, 10.536, 22.133], [3.56, 3.844, 23.66], [1.835, 5.969, 15.926], [2.328, 3.998, 12.534], [8.707, 1.48, 16.121], [1.973, 9.304, 11.996], [8.134, 3.178, 14.814], [5.918, 9.945, 16.174], [1.865, 3.129, 17.938], [7.098, 9.207, 11.758], [7.719, 9.446, 13.667], [3.677, 9.919, 15.973], [5.906, 2.158, 14.06], [8.146, 10.008, 15.567], [5.204, 3.164, 17.979], [6.654, 7.952, 15.186], [2.894, 8.6, 13.958], [8.757, 3.046, 17.679], [8.927, 6.789, 15.862], [2.091, 1.66, 15.929], [4.766, 4.294, 13.939], [-0.018, 2.786, 19.647], [8.804, 5.46, 13.434], [0.021, 1.342, 15.399]]}, "run_times": ["melt and quench of 2 cells with the learned potential PET-MAD, 64 runs (166 atoms): 2,901 to 5,282 s each on 4 vCPUs (AMD EPYC, Intel Xeon).", "r²SCAN relaxation, 128 runs (166 atoms): 140 to 1,942 s each on 16 vCPUs (AMD EPYC, Intel Xeon).", "HSE06 single point, 4 runs (166 atoms): 425 to 568 s each on 16 vCPUs (AMD EPYC)."]}